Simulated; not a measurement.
{"reaction": "[WO₂(OH)₂(H₂O)₂] + C₆H₅NO₂ ⇌ [WO₂(C₆H₄NO₂)(OH)(H₂O)] + 2 H₂O", "what": "Exchange of hydroxide, oxide or water for C₆H₅NO₂, to give W(VI) with 1 × picolinate, at a net charge of 0", "ligand": {"name": "picolinate", "as_a_neutral_molecule": "C₆H₅NO₂", "SMILES_without_its_movable_protons,_and_with_its_donors_numbered": "[n:1]1ccccc1C([O-:2])=[O:3]"}, "about": "An equilibrium in water at 25 °C and infinite dilution, of the sort that decides what wet etches, cleans and polishes dissolve and keep in solution. A complex here has one central atom, and is given in its lowest form found, with whatever number of bound waters that has. Ions and ligands are crossed to fill series, so many of these species would really precipitate, polymerise or react further, or form too slowly to be seen, and none of that is considered.", "series": ["Exchange of hydroxide, oxide or water for C₆H₅NO₂, to give M(VI) with 1 × picolinate, at a net charge of 0", "Exchange of hydroxide, oxide or water for L, with a charge of 0, to give W(VI) with 1 × L, at a net charge of 0", "Exchange of hydroxide, oxide or water for C₆H₅NO₂, to give W(VI) with n × picolinate, at a net charge of 0", "Exchange of hydroxide, oxide or water for C₆H₅NO₂, to give W(VI) with 1 × picolinate, at a net charge of q"], "method": {"solvent": "There are two models of the water, both inside a continuum. The fuller one gives each solute 12 explicit outer waters, beyond any that are bound to its centre. The other has no outer waters. The continuum has no hydrogen bonds, and hydrates small or highly charged ions too weakly, so without outer waters a reaction that neutralises charge is often too favourable by many powers of ten.", "structures": "The learned potential OrbMol-v2, with a cheap continuum and corrections from DFT, searched the number of bound waters, the donors, the protons' places, the shape and the conformation. The lowest forms were then relaxed in B3LYP-D4 by PySCF, in C-PCM water with SMD's radii, with def2-SVP on H to F, def2-TZVP on heavier atoms (less the main groups' f functions), and diffuse functions on N, chalcogens and halogens. They were ranked by their free energy in ωB97M-V, the main method, less 8 kJ/mol for each bound water, which is our estimate of its gain from outer waters. The lowest was given outer waters, as were any close second and any likely form with one or two more bound waters, which may last only among outer ones. The lowest of those was then taken, by that method and the potential's vibrations, or by DFT's own where those were in doubt. It's used in every method. The model with no outer waters uses the form from which that cluster was begun, which needn't be its own lowest. Except under its clusters, a species is described below as it is with no outer waters.", "outer_waters": "The learned potential searched about 250 arrangements of the outer waters on that form, and B3LYP-D4 relaxed the whole of the likeliest cluster in which the solute keeps its protons and ligands. Its vibrations are from one-sided differences of DFT's forces, less the potential's estimate of their anharmonic error. A solute X has the chemical potential of X(H₂O)₁₂, less that of (H₂O)₁₂ at a twelfth of the liquid's concentration. One minimum so stands for the liquid's many arrangements. Bound waters may come off as it relaxes, which leaves more than 12 outer ones, and those further ones are subtracted at water's own chemical potential. The solute's conformation isn't searched again among the waters, so it may keep an inner hydrogen bond that they would really open. A free ligand, or an ion with only water's ligands, usually has the mean of two or three independent searches. Any CCSD(T) value with outer waters is ωB97M-V's, plus what CCSD(T) changes in the reaction without them, in which each proton is for this counted as H₃O⁺ less H₂O. There is none if a species has another form among the waters.", "free_energies": "All methods share the terms for nuclear motion: a rigid rotor with B3LYP-D4's unscaled harmonic vibrations, from differences of its forces, with Grimme's free-rotor entropy for modes under about 100 cm⁻¹. Small imaginary wavenumbers, which waters' nearly free turns often give, count as real. The terms include the spin's multiplicity and the symmetry number, which for a complex and its clusters is that of its donors on the nearest ideal polyhedron, halved if it's chiral and its ligand isn't. A linear complex has the whole molecule's, if that is larger. Other forms, conformers and orbital degeneracy aren't counted. Solutes are at 1 mol/L, and water is the pure liquid.", "stand_ins": "So it searched again, with a closed-shell element standing in for the centre, for the outer waters of [WO₂(OH)₂(H₂O)₂], and for the outer waters of [WO₂(C₆H₄NO₂)(OH)(H₂O)]. DFT relaxed both results with the real element, and the second was taken if it was clearly lower or a new form.", "energies": "Final energies are single points by PySCF, in the def2-TZVPD basis with density fitting, in SMD's continuum of water at 25 °C, with SMD18's radii for Br and I and at least 2 Å for each metal. Elements past Kr have def2's scalar-relativistic core potentials, and there is no other relativity, no spin–orbit coupling and no counterpoise correction. The second continuum is C-PCM, with 1.2 times the van der Waals radii (1.32 Å for H, and at least 2.4 Å for metals) and no surface tensions. The values in a vacuum are on the same structures. There most ions with two or more negative charges don't bind their last electrons, which only the basis holds in. CCSD(T) is a composite estimate of its basis limit in a vacuum, with ωB97M-V's solvation energy added: Hartree–Fock in quadruple zeta, MP2's correlation extrapolated from triple and quadruple zeta (both by PySCF), and Psi4's DLPNO-CCSD(T) less its local MP2 in triple zeta, with its normal cut-offs, but for a tight one on pairs and looser ones on triples. The bases are jun-cc-pV(n+d)Z for H, B to F and Al to Cl, cc-pwCVnZ for the d block, and aug-cc-pwCVnZ less its highest diffuse shell for the heavier p block, with core potentials from Cu on. The d block's outer cores and the heavier p block's d shells are correlated, and other cores are frozen. On 14 small reactions of ours, the local approximation was 0.014 eV (0.6% of their mean size) from canonical CCSD(T) on average, and at most 0.04 eV (3%), and bound every complex a little too weakly. The local approximation can err more for a metal's oxo ions than for other species. On seven such reactions it was within 0.04 eV of canonical CCSD(T) for four, and off by 1.0, 2.2 and 2.3 powers of ten for the rest, the last being for HMnO₄'s pKa with no outer waters, which it puts at −2.0 against the canonical −4.3 (about 50% off).", "water": "With outer waters, a water molecule's chemical potential is the step from (H₂O)₁₂ to (H₂O)₁₃, by the means of about 16 searches of each. Without them, it's that of one molecule in the continuum, at 55.34 mol/L.", "properties": "Charges, spins and Wiberg's bond orders are of ωB97M-V's orbitals in SMD, in intrinsic atomic orbitals that are built on the free atoms' Hartree–Fock orbitals. The frontier levels are that calculation's too, where the lowest empty one is often a diffuse state, and the dipole is about the centre of mass.", "tests": "Of 464 species that were searched again with twice the starts, 13 came out over 14 kJ/mol lower with outer waters, which is 2.5 powers of ten in a constant, and 13 as much higher. The largest fall was 25 kJ/mol. Of 925 searches of outer waters on ions that had several, 1 ended over 25 kJ/mol above their middle one, or the lower of two. Such a stray is left out, but wouldn't be noticed in a complex with a ligand, which nearly always has only one. In 189 reactions with no outer waters, ωB97M-V/def2-QZVPPD was 2.9 kJ/mol from the main method on average (4.2% of their free energies' mean size). In 189 reactions with no outer waters, ωB97M-V by Psi4 was 0.9 kJ/mol from the main method on average (1.3% of their free energies' mean size).", "runs": "The runs below include those on rival forms, whose warnings needn't apply to the forms that are used."}, "results": [{"model": "with 12 outer waters", "equation": "[WO₂(OH)₂(H₂O)₂] + C₆H₅NO₂ ⇌ [WO₂(C₆H₄NO₂)(OH)(H₂O)] + 2 H₂O", "known_error": "We found too few measured constants of this sort to check it. As a rough guide, this is the check of our binding constants. Against 553 binding constants that were measured, or follow from measured constants, ωB97M-V's values with 12 outer waters were 2.5 powers of ten off on average (50% of their mean size), with a mean error of +1.8.", "scatter": "Independent searches of one solute's outer waters scatter by about 6 kJ/mol, which here is a standard deviation of about 1.3 in the value.", "log₁₀ K of exchange": {"ωB97M-V": 1.9, "PBE0-D3(BJ)": 2.3, "r²SCAN-D4": -0.8, "CCSD(T)": 3.5}, "agreement": "The 4 methods differ in sign, and span 4.3, or 226% of ωB97M-V's value. They share the structures and the model of the water, whose errors aren't in that spread."}, {"model": "with no outer waters", "equation": "[WO₂(OH)₂(H₂O)₂] + C₆H₅NO₂ ⇌ [WO₂(C₆H₄NO₂)(OH)(H₂O)] + 2 H₂O", "known_error": "We found too few measured constants of this sort to check it. As a rough guide, this is the check of our binding constants. Against 553 binding constants that were measured, or follow from measured constants, ωB97M-V's values with no outer waters were 9.3 powers of ten off on average (185% of their mean size), with a mean error of +9.3.", "log₁₀ K of exchange": {"ωB97M-V": 6.2, "PBE0-D3(BJ)": 6.4, "r²SCAN-D4": 5.0, "LC-ωPBE-D3(BJ)": 6.9, "CCSD(T)": 7.8}, "agreement": "The 5 methods agree in sign, and span 2.8, or 45% of ωB97M-V's value. They share the structures and the model of the water, whose errors aren't in that spread.", "in_another_continuum": {"ωB97M-V in C-PCM": 9.0}}], "free_energy's_parts_kJ_per_mol": {"ωB97M-V energy in a vacuum": -131.7, "ωB97M-V SMD solvation": 106.9, "B3LYP-D4 nuclear motion, with spin and symmetry": -10.4, "total with no outer waters": -35.2, "ωB97M-V change to the model with outer waters": 24.4, "total with 12 outer waters": -10.8}, "species": [{"species": "[WO₂(OH)₂(H₂O)₂]", "spin": "singlet", "coordination_number": 6, "shape": "distorted octahedral", "opposite_each_other": ["H₂O and O", "H₂O and O"], "bonds_to_the_centre": [{"donor": "O", "B3LYP-D4_lengths_Å": [1.736, 1.736], "ωB97M-V_bond_orders": [1.66, 1.66]}, {"donor": "OH", "B3LYP-D4_lengths_Å": [1.942, 1.942], "ωB97M-V_bond_orders": [0.75, 0.75]}, {"donor": "H₂O", "B3LYP-D4_lengths_Å": [2.368, 2.371], "ωB97M-V_bond_orders": [0.2, 0.2]}], "ωB97M-V_charges_e": {"W": 2.06, "O, on average": -0.73, "OH, on average": -0.44, "H₂O, on average": 0.14}, "most_positive_proton": {"on": "O", "ωB97M-V_charge_e": 0.435, "B3LYP-D4_bond_length_Å": 0.972}, "ωB97M-V_levels_eV": {"highest filled": -10.735, "lowest empty": 0.649}, "ωB97M-V_dipole_D": 15.81, "ωB97M-V_SMD_solvation_energy_kJ_per_mol": -199.1, "CCSD_T1_diagnostic": 0.0209, "B3LYP-D4_zero_point_energy_kJ_per_mol": 213.3, "symmetry_number": 2, "searched": {"relaxations by the learned potential": 264, "constitutions ranked by DFT": 16, "forms that DFT began to relax": 6}, "other_forms": [{"form": "[WO₂(OH)₂(H₂O)]", "spin": "singlet", "shape": "trigonal bipyramidal", "donors": {"O": 2, "OH": 2, "H₂O": 1}, "free_energy_above_it_with_no_outer_waters_kJ_per_mol": {"ωB97M-V": 1.0, "PBE0-D3(BJ)": -3.0, "r²SCAN-D4": 3.3, "LC-ωPBE-D3(BJ)": -0.4}}, {"form": "[WO₂(OH)₂]", "spin": "singlet", "shape": "tetrahedral", "donors": {"O": 2, "OH": 2}, "free_energy_above_it_with_no_outer_waters_kJ_per_mol": {"ωB97M-V": 2.8, "PBE0-D3(BJ)": -4.5, "r²SCAN-D4": 8.2, "LC-ωPBE-D3(BJ)": -1.0}}], "its_clusters_with_outer_waters": [{"hydrogen_bonds_given_to_the_outer_waters": 6, "hydrogen_bonds_taken_from_them": 5, "ωB97M-V_charge_on_them_e": 0.2, "B3LYP-D4_bonds_to_the_centre_Å": {"O": [1.749, 1.761], "OH": [1.928, 1.93], "H₂O": [2.247, 2.318]}, "ωB97M-V_chemical_potential_less_that_with_no_outer_waters_kJ_per_mol": -12.8}, {"hydrogen_bonds_given_to_the_outer_waters": 4, "hydrogen_bonds_taken_from_them": 5, "ωB97M-V_charge_on_them_e": 0.04, "B3LYP-D4_bonds_to_the_centre_Å": {"O": [1.741, 1.744], "OH": [1.932, 1.949], "H₂O": [2.291, 2.396]}, "ωB97M-V_chemical_potential_less_that_with_no_outer_waters_kJ_per_mol": 10.9}, {"hydrogen_bonds_given_to_the_outer_waters": 6, "hydrogen_bonds_taken_from_them": 6, "ωB97M-V_charge_on_them_e": 0.17, "B3LYP-D4_bonds_to_the_centre_Å": {"O": [1.741, 1.758], "OH": [1.93, 1.941], "H₂O": [2.297, 2.316]}, "ωB97M-V_chemical_potential_less_that_with_no_outer_waters_kJ_per_mol": -12.2}]}, {"species": "C₆H₅NO₂", "spin": "singlet", "the_ligands'_movable_protons_are_on": {"ring N": 1}, "most_positive_proton": {"on": "N", "ωB97M-V_charge_e": 0.381, "B3LYP-D4_bond_length_Å": 1.028}, "ωB97M-V_most_negative_donor's_charge_e": -0.73, "ωB97M-V_levels_eV": {"highest filled": -10.221, "lowest empty": -0.222}, "ωB97M-V_dipole_D": 16.2, "ωB97M-V_SMD_solvation_energy_kJ_per_mol": -129.1, "CCSD_T1_diagnostic": 0.0158, "B3LYP-D4_zero_point_energy_kJ_per_mol": 273.9, "symmetry_number": 1, "searched": {"relaxations by the learned potential": 352, "constitutions ranked by DFT": 4, "forms that DFT began to relax": 4}, "its_clusters_with_outer_waters": [{"hydrogen_bonds_given_to_the_outer_waters": 1, "hydrogen_bonds_taken_from_them": 3, "ωB97M-V_charge_on_them_e": -0.12, "ωB97M-V_chemical_potential_less_that_with_no_outer_waters_kJ_per_mol": 2.3}, {"hydrogen_bonds_given_to_the_outer_waters": 1, "hydrogen_bonds_taken_from_them": 4, "ωB97M-V_charge_on_them_e": -0.17, "ωB97M-V_chemical_potential_less_that_with_no_outer_waters_kJ_per_mol": 5.0}, {"hydrogen_bonds_given_to_the_outer_waters": 1, "hydrogen_bonds_taken_from_them": 3, "ωB97M-V_charge_on_them_e": -0.11, "ωB97M-V_chemical_potential_less_that_with_no_outer_waters_kJ_per_mol": -0.5}]}, {"species": "[WO₂(C₆H₄NO₂)(OH)(H₂O)]", "spin": "singlet", "coordination_number": 6, "shape": "distorted octahedral", "opposite_each_other": ["H₂O and O", "O and ring N of C₆H₄NO₂", "OH and carboxyl O of C₆H₄NO₂"], "bonds_to_the_centre": [{"donor": "carboxyl O of C₆H₄NO₂", "B3LYP-D4_lengths_Å": [2.045], "ωB97M-V_bond_orders": [0.51]}, {"donor": "ring N of C₆H₄NO₂", "B3LYP-D4_lengths_Å": [2.323], "ωB97M-V_bond_orders": [0.29]}, {"donor": "O", "B3LYP-D4_lengths_Å": [1.729, 1.741], "ωB97M-V_bond_orders": [1.71, 1.64]}, {"donor": "OH", "B3LYP-D4_lengths_Å": [1.911], "ωB97M-V_bond_orders": [0.83]}, {"donor": "H₂O", "B3LYP-D4_lengths_Å": [2.364], "ωB97M-V_bond_orders": [0.2]}], "ωB97M-V_charges_e": {"W": 2.03, "C₆H₄NO₂": -0.39, "H₂O": 0.14, "OH": -0.38, "O, on average": -0.7}, "most_positive_proton": {"on": "O", "ωB97M-V_charge_e": 0.44, "B3LYP-D4_bond_length_Å": 0.971}, "ωB97M-V_levels_eV": {"highest filled": -10.252, "lowest empty": -0.295}, "ωB97M-V_dipole_D": 17.5, "ωB97M-V_SMD_solvation_energy_kJ_per_mol": -159.7, "CCSD_T1_diagnostic": 0.0195, "B3LYP-D4_zero_point_energy_kJ_per_mol": 362.1, "symmetry_number": 0.5, "searched": {"relaxations by the learned potential": 220, "constitutions ranked by DFT": 32, "forms that DFT began to relax": 9}, "other_forms": [{"form": "[WO₂(C₆H₄NO₂)(OH)]", "spin": "singlet", "shape": "trigonal bipyramidal", "donors": {"ring N of C₆H₄NO₂": 1, "carboxyl O of C₆H₄NO₂": 1, "O": 2, "OH": 1}, "free_energy_above_it_with_no_outer_waters_kJ_per_mol": {"ωB97M-V": 20.5, "PBE0-D3(BJ)": 13.4, "r²SCAN-D4": 19.2, "LC-ωPBE-D3(BJ)": 18.3}}], "B3LYP-D4_harmonic_wavenumbers_cm⁻¹": "49 61 113 125 148 158 175 186 194 208 244 273 281 284 299 312 346 396 430 457 460 555 604 625 659 706 724 762 777 842 871 894 936 967 1013 1048 1052 1067 1111 1153 1186 1295 1315 1375 1472 1507 1583 1629 1659 1719 3212 3225 3233 3236 3741 3776 3816", "B3LYP-D4_atoms_Å": "W 0.000 0.000 0.000; N 1.895 0.664 -1.167; C 2.922 -0.126 -1.505; C 3.995 0.358 -2.256; C 3.995 1.694 -2.658; C 2.921 2.514 -2.298; C 1.891 1.955 -1.553; C 0.680 2.719 -1.108; O -0.169 1.994 -0.422; O 0.507 3.901 -1.362; H 2.877 -1.161 -1.164; H 4.814 -0.313 -2.516; H 4.823 2.097 -3.245; H 2.874 3.564 -2.587; O 1.450 0.948 1.608; O 1.006 -1.577 0.390; O -0.832 -0.600 -1.392; O -1.185 0.084 1.272; H 2.385 0.681 1.612; H 1.139 0.830 2.521; H 1.523 -1.622 1.211", "its_clusters_with_outer_waters": [{"hydrogen_bonds_given_to_the_outer_waters": 3, "hydrogen_bonds_taken_from_them": 4, "ωB97M-V_charge_on_them_e": 0.05, "B3LYP-D4_bonds_to_the_centre_Å": {"carboxyl O of C₆H₄NO₂": [2.047], "ring N of C₆H₄NO₂": [2.326], "O": [1.729, 1.748], "OH": [1.903], "H₂O": [2.329]}, "ωB97M-V_chemical_potential_less_that_with_no_outer_waters_kJ_per_mol": 4.0}], "the_first_cluster's_B3LYP-D4_atoms_Å": "W 0.000 0.000 0.000; N 1.650 0.478 -1.569; C 2.773 -0.221 -1.762; C 3.685 0.131 -2.759; C 3.417 1.236 -3.567; C 2.243 1.965 -3.354; C 1.388 1.548 -2.342; C 0.114 2.254 -1.992; O -0.547 1.690 -1.017; O -0.256 3.276 -2.558; H 2.941 -1.072 -1.104; H 4.591 -0.461 -2.890; H 4.114 1.531 -4.353; H 1.989 2.839 -3.953; O 1.291 1.632 1.047; O 1.297 -1.150 0.785; O -0.735 -1.151 -1.060; O -1.156 0.264 1.284; H 2.000 2.114 0.545; H 1.751 1.235 1.830; H 1.818 -0.837 1.577; O 3.235 3.028 -0.217; H 3.806 2.484 -0.784; H 3.833 3.417 0.442; O 2.450 0.036 2.876; H 3.397 0.006 3.076; H 1.961 -0.165 3.724; O 1.721 -3.557 -0.457; H 2.565 -3.923 -0.155; H 1.618 -2.709 0.035; O 1.683 -3.151 -3.140; H 1.728 -3.263 -2.154; H 2.599 -3.217 -3.448; O 1.909 5.091 -1.587; H 1.199 4.662 -2.097; H 2.401 4.344 -1.179; O 0.923 -0.511 4.991; H 0.087 -0.057 4.692; H 1.172 -0.071 5.817; O -0.480 3.757 1.697; H 0.123 3.026 1.453; H -0.056 4.577 1.348; O 0.633 6.056 0.646; H 1.114 5.758 -0.167; H 1.314 6.456 1.208; O -0.051 -5.014 -4.251; H 0.256 -5.893 -3.984; H 0.596 -4.390 -3.846; O -0.894 3.432 4.340; H -0.066 3.614 4.810; H -0.698 3.634 3.385; O -1.291 0.709 4.046; H -1.160 1.679 4.177; H -1.265 0.579 3.073; O 0.368 -1.071 -4.438; H 0.864 -1.746 -3.922; H 0.993 -0.340 -4.546"}], "run_times": ["a search by a learned potential (OrbMol-v2, with a cheap continuum), with single points by B3LYP-D4 in C-PCM water in PySCF, 3 runs (3 to 14 atoms): 18 to 163 s each on 8 vCPUs (AMD EPYC, Intel Xeon).", "relaxation of the likeliest forms by B3LYP-D4 in C-PCM water, in PySCF, 2 runs (13 to 21 atoms): 242 to 803 s each on 8 vCPUs (AMD EPYC).", "a search by a learned potential (OrbMol-v2, with a cheap continuum), with single points and forces by B3LYP-D4 in C-PCM water in PySCF, 2 runs (14 to 16 atoms): 152 to 185 s each on 8 vCPUs (AMD EPYC).", "relaxation of the likeliest forms by B3LYP-D4 in C-PCM water, in PySCF, 3 runs (3 to 14 atoms): 17 to 112 s each on 4 vCPUs (AMD EPYC).", "vibrations by B3LYP-D4 in C-PCM water, in PySCF, 4 runs (3 to 14 atoms): 5 to 304 s each on 4 vCPUs (AMD EPYC, Intel Xeon).", "def2-TZVPD single points in PySCF, in four functionals in SMD water, and in ωB97M-V also in C-PCM and a vacuum, 10 runs (3 to 21 atoms): 11 to 1,284 s each on 4 vCPUs (AMD EPYC, Intel Xeon).", "vibrations by B3LYP-D4 in C-PCM water, in PySCF, 3 runs (13 to 21 atoms): 216 to 735 s each on 16 vCPUs (AMD EPYC, Intel Xeon).", "a search for forms with more bound waters by a learned potential (OrbMol-v2, with a cheap continuum), with single points by B3LYP-D4 in C-PCM water in PySCF, 2 runs (16 to 24 atoms): 46 to 106 s each on 8 vCPUs (AMD EPYC, Intel Xeon).", "a search of outer waters by a learned potential (OrbMol-v2, with a cheap continuum), 7 runs (49 to 57 atoms): 617 to 1,324 s each on 32 vCPUs (AMD EPYC, Intel Xeon).", "relaxation with outer waters by B3LYP-D4 in C-PCM water, in PySCF, 11 runs (49 to 57 atoms): 546 to 1,339 s each on 16 vCPUs (AMD EPYC, Intel Xeon).", "a search of outer waters by a learned potential (OrbMol-v2, with a cheap continuum), with a closed-shell stand-in for the centre, 4 runs (49 to 57 atoms): 1,184 to 1,576 s each on 32 vCPUs (AMD EPYC, Intel Xeon).", "vibrations with outer waters by B3LYP-D4 in C-PCM water, in PySCF, 15 runs (49 to 57 atoms): 1,155 to 2,725 s each on 32 vCPUs (AMD EPYC, Intel Xeon).", "def2-TZVPD single points in PySCF, in three functionals in SMD water, 6 runs (49 to 50 atoms): 853 to 1,209 s each on 16 vCPUs (AMD EPYC, Intel Xeon).", "a search by a learned potential (OrbMol-v2, with a cheap continuum), with single points and forces by B3LYP-D4 in C-PCM water in PySCF (27 atoms): 760 s on 16 vCPUs (AMD EPYC).", "def2-TZVPD single points in PySCF, in three functionals in SMD water (57 atoms): 1,234 s on 32 vCPUs (AMD EPYC)."]}